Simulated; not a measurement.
{"formula": "GeSi3O8", "space_group": "P3_221", "property": "point defect", "of": {"defect": "Cl on O's site", "site": ["O", "6c", 0.0582, 0.8527, 0.5585]}, "method": {"name": "HSE06 supercell at one k-point, with the atoms held where r²SCAN left them after a search in PBEsol, and corrected for its size", "program": "VASP 6.6.1, with our DFT code for the band gap and the permittivities, and pydefect 0.10.1 for the correction", "known_error": "Twenty donors' levels were 0.13 eV from measured ones on average, but the eight deeper than 0.1 eV were 0.3 off and the worst 1.2."}, "notes": ["Only the nearest neighbours are listed, so longer bonds may be left out.", "The remaining notes are on the crystal's structure and ground state.", "The gap in r²SCAN is typically 20 to 30% too narrow, by our tests."], "caution": "Some of these results are doubtful; see the notes after them.", "structure": {"cell": {"a": 9.877, "c": 5.465}, "sites": [["Ge", "3a", 0.2359, 0, "2/3"], ["Si", "3a", 0.7296, 0, "2/3"], ["Si", "6c", 0.232, 0.5026, 0.6811], ["O", "6c", 0.0582, 0.8527, 0.5585], ["O", "6c", 0.0658, 0.3701, 0.5717], ["O", "6c", 0.1408, 0.7072, 0.2306], ["O", "6c", 0.2095, 0.6407, 0.7957]], "relaxed_in": "r²SCAN", "starting_structure": "an ordered model of a disordered alloy, made by putting other elements into a structure from the Materials Project or the Crystallography Open Database and relaxing it with the learned potential PET-OMat"}, "values": {"host_band_gap_eV": 6.97, "stable_charges": [1, 0, -1], "transition_levels": [{"charges": "+1/0", "above_valence_band_eV": 4.37, "below_conduction_band_eV": 2.6}, {"charges": "0/-1", "above_valence_band_eV": 4.65, "below_conduction_band_eV": 2.32}]}, "ground_state": {"method": "r²SCAN", "program": "our DFT code", "energy_above_hull_meV_per_atom": 22, "magnetic_order": "none"}, "notes_on_the_results": {"notes": ["Charges from +1 to −1 were calculated, in a supercell of 72 atoms whose images lie 9.9 Å apart. There, at one mean-value k-point, away from Γ, VASP relaxed twelve defect structures with PBEsol, and then, with r²SCAN, the best at each charge that the defect held. A relaxation stops, often at its first step in the second functional, once it is predicted to gain under 4 meV more in the first or 8 meV in the second, and that gain is counted. One that runs out of steps may have up to 50 meV left. The size correction (after Kumagai and Oba) uses a static permittivity of 4.7 to 5.0 by axis. Of three sites it is on the one that is lowest at a charge of +1, by 0.36 and 0.42 eV in PBEsol. Its other charges were started only there, and on another site its levels may differ. Of the four sites that O has, only three were calculated.", "VASP then ran HSE06 on three of the defect's structures and on the perfect cell, with the atoms held. Those are the states that were stable in r²SCAN or might become so, and the hybrid hasn't tested any other charge. The valence-band top is the perfect cell's highest level, moved by r²SCAN's step from its k-point to the true top, and the gap of 7.0 eV is HSE06's by our DFT code.", "As the Fermi level rises through the gap, the defect's charge goes from +1 to 0, then −1. (+1/0) lies 4.37 eV above the valence-band top and 2.60 eV below the conduction-band bottom. (0/−1) lies 4.65 eV above the valence-band top and 2.32 eV below the conduction-band bottom.", "Counting from the valence-band top, the study from r²SCAN's energies, in the same gap, has (+1/0) at 4.28 eV; (0/−1) at 4.66 eV.", "At a charge of +1, it has 1 Si at 2.16 Å and 1 Ge at 2.23 Å, where O had 1 Si at 1.62 Å and 1 Ge at 1.73 Å, and lies 0.5 Å off the site. At a charge of 0, with one unpaired electron and 53% of the atoms' spin on one Ge, it has 1 Si at 2.01 Å, where O had 1 Si at 1.62 Å and 1 Ge at 1.73 Å, and lies 0.5 Å off the site, and one Ge atom has moved 1.3 Å away from the defect's site. At a charge of −1, it has 1 Si at 1.99 Å, where O had 1 Si at 1.62 Å and 1 Ge at 1.73 Å, and lies 0.6 Å off the site, and one Ge atom has moved 1.5 Å away from the defect's site.", "HSE06 often makes so wide a gap too narrow, by a few tenths of an eV or, in the widest, by over 2 eV, so levels may lie further from one edge or both than is given, and one just inside the true gap may be missed."]}, "run_times": {"this_property": ["Our DFT code, r²SCAN single point (36 atoms, 36 k-points): 25 s on 4 vCPUs (AMD EPYC).", "Our DFT code, HSE06 single point with band energies (36 atoms, 16 k-points, bands at 1 k-point): 73 s on 16 vCPUs (AMD EPYC).", "Our DFT code, r²SCAN single point with band energies (36 atoms, 45 k-points, bands at 4 k-points): 38 s on 4 vCPUs (AMD EPYC).", "Our DFT code, r²SCAN DFPT Γ-point phonons, permittivity and Born charges with their ground state (36 atoms, 36 k-points, 36-point k-mesh for the density and further k-points of its own for the field's response): 1.9 min on 16 vCPUs (AMD EPYC).", "pydefect, finite-size charge corrections, 13 runs: 2 to 3 s each on 4 vCPUs (AMD EPYC), summing to 33 s.", "Its runs, timed or not, include those on the perfect crystal, and the semilocal search for the defect's structures."]}}